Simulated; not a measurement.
{"formula": "Ba4Au3Br", "space_group": "Cmmm", "property": "band gap", "method": {"name": "HSE06, without phonons or spin–orbit coupling, but for the values that name the coupling", "program": "dft", "known_error": "In our tests HSE06 closed several narrow gaps, of up to 0.3 eV, and an optical one of 0.75 eV. A zero can also be false where the real crystal has a lower symmetry."}, "notes": ["The calculation keeps the crystal's symmetry, so it could miss a gap that needs orbitals or charges to order, or atoms to pair."], "structure": {"cell": {"a": 9.61, "b": 13.455, "c": 4.68}, "sites": [["Ba", "4g", 0.2632, 0, 0], ["Ba", "4j", 0, 0.2578, 0.5], ["Au", "2c", 0.5, 0, 0.5], ["Au", "4e", 0.25, 0.25, 0], ["Br", "2d", 0, 0, 0.5]], "relaxed_in": "r²SCAN", "starting_structure": "a calculated one from the Alexandria database"}, "values": {"band_gap_eV": 0.0, "band_gap_with_spin_orbit_eV": 0.0}, "ground_state": {"method": "r²SCAN", "program": "dft", "energy_above_hull_meV_per_atom": 14, "band_gap_eV": 0.0, "band_gap_with_spin_orbit_eV": 0.0, "magnetic_order": "none"}, "notes_on_the_results": {"notes": ["When HSE06 is made self-consistent with spin–orbit coupling, there is still no gap."]}, "run_times": {"this_property": ["HSE06 single point with band energies (8 atoms, 54 k-points, bands at 15 k-points): 17 s on 16 vCPUs (AMD EPYC).", "r²SCAN+SOC single point with band energies (8 atoms, 96 k-points, with a search for the band edges over many further k-points): 44 s on 16 vCPUs (Intel Xeon).", "HSE06+SOC single point with band energies (8 atoms, 54 k-points, bands at 2 k-points): 3.3 min on 32 vCPUs (Intel Xeon).", "Together these used 2.0 vCPU-hours."]}}